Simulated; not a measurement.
{"step": "N2H4* → NH2NH* + H*", "covered_by": "hfac*, 3 in the cell, or 1.7 a nm²", "abbreviations": {"hfac": "hexafluoroacetylacetonate, C5HO2F6"}, "face": "Rh(211)", "about": "Part of a network of reactions for the thermal atomic layer deposition of Rh on itself. The slab was cut from the crystal at rev-vdW-DF2's lattice (a = 3.811 Å), and is 8.4 Å thick, with its lowest 50% of atoms held. It has (111) terraces three atoms wide, between (100) steps. In rev-vdW-DF2's tests of this slab with Cl, CO and an adatom, a finer k-mesh than the energies' moved an energy of adsorption by up to 0.02 eV (1.3%), a wider cell (where the site was the same) by 0.006 eV (0.4%), and more held layers by 0.03 eV (1.7%), where the percentages are of those energies' mean size. The clean slab has no moment in rev-vdW-DF2, but r²SCAN+rVV10 has a magnetic state that is 2 meV an atom lower, which isn't used.", "method": "Plane-wave PAW DFT in our DFT code. rev-vdW-DF2 made the structures and vibrations, from starts that learned potentials proposed, and r²SCAN+rVV10, optB88-vdW and RPBE are single points on those structures. optB88-vdW is close kin to rev-vdW-DF2, so their agreement shows little. RPBE has no dispersion, so it binds large fragments too weakly, to the slab and to each other. A star marks what is adsorbed. Energies are electronic, with no zero-point energy unless they say so. PET-MAD ran with D3 dispersion. The slab is Rh120, with its lowest 60 atoms held, in a cell of 1.78 nm² by 27.5 Å, with a dipole correction. Its k-mesh is 2×2 shifted for structures and 2×2 shifted for energies, which are extrapolated from a Gaussian smearing of 0.2 eV. Each energy had a search for lower electronic states. rev-vdW-DF2's also tested for a magnet, and the other methods have spin only where it found one. In a bond or a structure the slab's atoms are marked (s) and the layer's (l), and z is from the slab's highest atom under the layer alone. Atoms count as bonded within 1.22 times the sum of their covalent radii plus 0.1 Å, and hollows of different stacking aren't told apart. Wavenumbers are with the slab held still, so by the reduced mass the stretch of a bond to one of its atoms is too low, by up to about half where that atom is much the lighter. The layer is held still too, so the stretch of a heavy atom's bond to one of its light atoms can be several times too low. The layer's copies are spectators, and whatever the equation names is added to them. Every structure has that same count, which stay whole on the slab but are arranged anew, and its energy is taken against the layer alone, as its own search arranged it, which needn't be the lowest way. What is added can squeeze the spectators into the rest of a small cell, which can cost more than on a wide face at this coverage. Only a metal atom that is added, bare or in a complex, may bond to spectators, and not if one of its ligands is their like. Any other bond to one counts as another species, and so as another step. Whether such a layer would form, or last at a process's temperature, isn't tested here. Each reactant and product is at its lowest found, in a cell of its own with the whole layer.", "the_layer_alone_in_rev-vdW-DF2": {"copies_by_their_bonds": {"C to 1 Rh (×2); O to 1 Rh (×2)": 3}}, "search": "The learned potential PET-MAD began 18 scans and 40 guesses with the bonds half made, tried tops in 64 further arrangements of the spectators, and refined the lowest. DFT tried 2 of its lowest paths, and a lower one may exist. Moves between sites, of the spectators too, are taken to be faster than the step.", "known_errors": ["Against 15 barriers of small molecules on Ru, Rh, Ir and NiAl, derived from measurements (three are those of functionals that match molecular beams, one of them RPBE), the mean absolute error was 0.41 eV (46% of the mean size) in rev-vdW-DF2, 0.50 (55%) in r²SCAN+rVV10, 0.35 (39%) in optB88-vdW and 0.16 (18%) in RPBE. On average rev-vdW-DF2 put the 7 from the gas 0.56 eV (77%) too low, the 5 splittings on the surface 0.29 eV (31%) too low and the 3 recombinations 0.28 eV (22%) too high. In rev-vdW-DF2, 29 differences between them of over 0.2 eV (0.87 on average) were 58% off, and 86% had the right sign. So rev-vdW-DF2 missed our pass mark (0.2 eV and 25%, with differences under 50% off and 85% right in sign). RPBE met it. Trends between faces are barely tested. No measured case had a halogen, a precursor or a large ligand, or was on Mo or a silicide.", "That check is of clean faces. Among spectators only two values were checked, water's binding among O on Ru and CO's barrier to burning among O on Rh (with 0.44 of a layer, against the measured 0.5), and the mean absolute error was 0.18 eV (20% of the mean size) in rev-vdW-DF2, 0.33 (37%) in r²SCAN+rVV10, 0.18 (21%) in optB88-vdW and 0.27 (30%) in RPBE. These are too few for a pass.", "A lower arrangement may exist. A fragment that is no step's reactant has seldom had such a start.", "Of 161 random states and tops on covered faces, a search twice as long from another seed found one lower by over 0.1 eV for 29 (18%), by 1.12 eV at most, and only a higher one for 25. It found one for 1 of the 2 that had none.", "In 14 random cases with no spin in the narrower cells, VASP's r²SCAN+rVV10 gave the saddles' heights over their two ends within 0.008 eV of this program's on average (1.0% of their mean size), and 0.04 eV at worst."], "outcome": "The top is a saddle that was converged on DFT's forces, with a negative curvature along its mode. DFT relaxations from its two sides gave the structures before and after it. Those could stop at 0.05 eV/Å, so either may be a shelf and no true minimum.", "top_above_the_reactants_eV": {"covered": {"rev-vdW-DF2": 1.32, "r²SCAN+rVV10": 1.42, "optB88-vdW": 1.42, "RPBE": 1.22, "range": "0.20 eV, 15% of their mean size (0.10 eV without RPBE)"}, "clean": {"rev-vdW-DF2": 0.73, "r²SCAN+rVV10": 0.77, "optB88-vdW": 0.77, "RPBE": 0.85}}, "top_above_the_free_molecule_eV": {"covered": {"rev-vdW-DF2": -1.07, "r²SCAN+rVV10": -1.21, "optB88-vdW": -1.0, "RPBE": 0.25, "range": "1.46 eV, 165% of their mean size (0.21 eV without RPBE)", "signs": "differ, but only by RPBE's"}, "clean": {"rev-vdW-DF2": -1.06, "r²SCAN+rVV10": -1.2, "optB88-vdW": -0.98, "RPBE": -0.08}}, "top_above_the_products_eV": {"covered": {"rev-vdW-DF2": 1.18, "r²SCAN+rVV10": 1.34, "optB88-vdW": 1.21, "RPBE": 1.06, "range": "0.28 eV, 23% of their mean size (0.16 eV without RPBE)"}, "clean": {"rev-vdW-DF2": 1.1, "r²SCAN+rVV10": 1.23, "optB88-vdW": 1.11, "RPBE": 1.07}}, "reaction_energy_eV": {"covered": {"rev-vdW-DF2": 0.14, "r²SCAN+rVV10": 0.08, "optB88-vdW": 0.21, "RPBE": 0.16, "range": "0.13 eV, 88% of their mean size (0.13 eV without RPBE)", "signs": "agree"}, "clean": {"rev-vdW-DF2": -0.37, "r²SCAN+rVV10": -0.46, "optB88-vdW": -0.33, "RPBE": -0.22}}, "rise_of_the_top_from_the_clean_face_eV": {"rev-vdW-DF2": -0.02, "r²SCAN+rVV10": -0.01, "optB88-vdW": -0.01, "RPBE": 0.33, "range": "0.35 eV, of values near zero (0.01 eV without RPBE)", "signs": "too near zero to tell"}, "rates": {"about": "By transition-state theory, at kT/h over the highest in free energy of the top and the two sides, with no tunnelling, diffusion or count of equivalent paths. Where two fragments meet, a constant is per site, and is to be multiplied by both coverages. The adsorbate's atoms vibrate harmonically on a rigid slab, with imaginary modes and those under 50 cm⁻¹ raised to that, which understates the entropy of what is loosely bound. They leave out the layer's own vibrations and the entropy of its arrangements.", "°C": [200, 300, 400], "forward": {"rev-vdW-DF2_zero_point_change_to_the_top_eV": -0.27, "rev-vdW-DF2_prefactor_over_the_top_at_300_°C_per_s": "1.4e+13", "log10_rate_constant_per_s": {"rev-vdW-DF2": [1.8, 3.9, 5.4], "r²SCAN+rVV10": [0.7, 3.0, 4.6], "optB88-vdW": [0.8, 3.0, 4.6], "RPBE": [2.9, 4.8, 6.1], "range": [2.2, 1.8, 1.5], "range_without_RPBE": [1.1, 0.9, 0.8]}}, "backward": {"rev-vdW-DF2_zero_point_change_to_the_top_eV": -0.09, "rev-vdW-DF2_prefactor_over_the_top_at_300_°C_per_s": "1.2e+13", "log10_rate_constant_per_s": {"rev-vdW-DF2": [1.3, 3.5, 4.9], "r²SCAN+rVV10": [-0.3, 2.1, 3.8], "optB88-vdW": [1.0, 3.2, 4.7], "RPBE": [2.6, 4.5, 5.9], "range": [2.9, 2.4, 2.1], "range_without_RPBE": [1.6, 1.4, 1.1]}}, "from_the_gas": {"about": "Of an ideal gas that is trapped at every collision, and then either leaves or takes this step, on 15 sites a nm². It assumes a free way to where the path begins, which may be a ready hole in the layer, so the real chance may be orders of magnitude lower.", "collisions_per_site_and_s_at_10_Pa": [14000.0, 13000.0, 12000.0], "log10_chance_per_collision_if_the_way_in_is_free": {"rev-vdW-DF2": [0.0, 0.0, 0.0], "r²SCAN+rVV10": [0.0, 0.0, 0.0], "optB88-vdW": [0.0, 0.0, 0.0], "RPBE": [-5.3, -5.1, -4.8], "range": [5.3, 5.1, 4.8], "range_without_RPBE": [0.0, 0.0, 0.0]}}}, "in_rev-vdW-DF2": {"apart": {"N2H4*": "N to 1 Rh (×2)", "H*": "H to 2 Rh", "NH2NH*": "N to 2 Rh; N to 1 Rh"}, "along_the_path": {"before": {"eV_against_the_top_on_the_structures_mesh": -0.88, "parting_N1–H3_Å": 1.03, "bonded": "N to 1 Rh (×2)"}, "top": {"eV_against_the_top_on_the_structures_mesh": 0.0, "parting_N1–H3_Å": 1.65, "bonded": "N to 1 Rh (×2); H to 1 Rh"}, "after": {"eV_against_the_top_on_the_structures_mesh": -0.55, "parting_N1–H3_Å": 3.29, "bonded": "N to 1 Rh (×2); H to 3 Rh"}}, "at_the_top": {"bonds_to_the_slab_Å": {"N1–Rh(s)": [2.03], "H3–Rh(s)": [1.74], "N4–Rh(s)": [2.12]}, "own_bonds_Å": {"N1–H2": 1.03, "N1–N4": 1.43, "N4–H5": 1.03, "N4–H6": 1.04}, "bader_charge_e": 0.05, "bader_charges_e": {"N1": -0.61, "H2": 0.39, "H3": 0.09, "N4": -0.67, "H5": 0.4, "H6": 0.45}, "work_function_eV": {"the_layer_alone": 5.8, "with_it": 5.58}, "wavenumbers_cm-1": "893i 133 184 207 387 408 505 619 654 913 1043 1092 1207 1289 1567 3086 3324 3343", "to_the_nearest_spectators_Å": ["H6–O(l) 2.06", "N4–O(l) 3.99", "H3–H(l) 4.24"], "structure_Å": "N1 0.00 0.00 1.29; H2 0.23 -0.48 2.18; H3 1.17 0.05 0.13; N4 -0.37 1.37 1.50; H5 -0.83 1.51 2.42; H6 0.45 2.00 1.43; Rh(s) -1.24 -0.90 -0.04; Rh(s) 0.92 -0.51 -1.49; Rh(s) -1.77 1.70 -0.05; O(l) 1.93 3.41 1.18; O(l) -1.93 5.03 1.81; H(l) 4.24 -1.92 2.30"}}, "notes": ["Some of the clean face's values are from a cell of another width."], "doubts": ["The barrier to getting through the layer from the gas has no estimate here, and may be what limits this step."], "run_times": ["a search for a fragment's layers with the learned potential PET-MAD (218 atoms): 7,872 s on 16 vCPUs (AMD EPYC).", "anneals by molecular dynamics, and relaxations with a learned potential, and not DFT (162 atoms): 142 s on one shared H100.", "relaxations with a learned potential, and not DFT (162 atoms): 3 s on one shared H100.", "rev-vdW-DF2 relaxation of a slab in our DFT code, 5 runs (162 atoms): 300 to 812 s each on 16 vCPUs (AMD EPYC).", "rev-vdW-DF2 single point on a slab in our DFT code, with a search for lower electronic states, 3 runs (162 to 168 atoms): 86 to 798 s each on 16 vCPUs (AMD EPYC).", "a search for a fragment's poses with the learned potential PET-MAD (126 atoms): 381 s on 16 vCPUs (AMD EPYC).", "a search for a step's saddles with the learned potential PET-MAD, 2 runs (126 to 168 atoms): 1,580 to 2,458 s each on 16 vCPUs (AMD EPYC, Intel Xeon).", "a search for a fragment's poses among spectators with the learned potential PET-MAD (168 atoms): 1,338 s on 16 vCPUs (Intel Xeon).", "rev-vdW-DF2 search for a saddle and its ends in our DFT code, with the learned potential PET-MAD choosing the steps (168 atoms): 2,237 s on 16 vCPUs (AMD EPYC).", "r²SCAN+rVV10 single point on a slab in our DFT code, with a search for lower electronic states, 2 runs (162 to 168 atoms): 360 to 538 s each on 16 vCPUs (AMD EPYC).", "optB88-vdW single point on a slab in our DFT code, with a search for lower electronic states, 2 runs (162 to 168 atoms): 151 to 169 s each on 16 vCPUs (AMD EPYC, Intel Xeon).", "RPBE single point on a slab in our DFT code, with a search for lower electronic states, 2 runs (162 to 168 atoms): 92 to 119 s each on 16 vCPUs (AMD EPYC).", "rev-vdW-DF2 force constants of an adsorbate by finite differences in our DFT code (168 atoms): 2,702 s on 16 vCPUs (AMD EPYC)."]}